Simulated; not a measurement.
{"subject": "A step of wet etching: the Si–F bond of Si(OSiH₃)(OH)₂–F, attacked in water by water, helped by HF, with 3 further water molecules", "context": "The cluster is a free molecule that stands for one site of fluorinated SiO₂, with no lattice to hold it. The etchant is met in dilute HF. Clusters and etchants are crossed systematically, so this needn't be a workable etch, and one step's rate isn't a film's etch rate.", "cluster_smiles": "O[Si:1](O)(O[SiH3])[F:2]", "etchant_smiles": "[OH2:3].F", "numbered_atoms": "1 is the centre, 2 leaves it, and 3 or an atom like it attacks. Protons on N, O, S and halogens are free to move, so the names are of the starting forms.", "total_charge": 0, "method": {"search": "A learned potential (OrbMol-v2), with a correction for the solvent that we fitted to DFT, searched at random for the complexes, intermediates and saddles, with protons passing directly or by way of the other molecules. It kept only paths on which the named etchant breaks the named bond, though a water may bind the centre too, and which leave the cluster's other bonds whole. So an attack by another of the molecules, on another bond or on a capping group may be faster. Most of that search ran on a quicker network that we taught to copy the potential, which then refined the lowest. All structures are closed shells, so no path by way of radicals, or of the solid's own electrons and holes, was searched.", "structures_and_vibrations": "B3LYP-D4 in PySCF, in a C-PCM continuum of water with SMD's radii (but at least 2 Å for metals), then converged the lowest candidates, followed each saddle downhill to both its ends by relaxations in short steps, and gave the vibrations, by differences of its forces. Its basis is def2-SVP on H to F, and def2-TZVP on heavier atoms without the main groups' f functions, with diffuse functions on N, chalcogens and halogens. Every structure, vibration and energy here is from DFT or beyond. ", "energies": "Final energies are single points by PySCF, in the def2-TZVPD basis with density fitting, in SMD's continuum of water at 25 °C, with SMD18's radii for Br and I and at least 2 Å for each metal. Elements past Kr have def2's scalar-relativistic core potentials, and there is no other relativity, no spin–orbit coupling and no counterpoise correction. The second continuum is C-PCM, with 1.2 times the van der Waals radii (1.32 Å for H, and at least 2.4 Å for metals) and no surface tensions. The values in a vacuum are on the same structures. There most ions with two or more negative charges don't bind their last electrons, which only the basis holds in. CCSD(T) is a composite estimate of its basis limit in a vacuum, with ωB97M-V's solvation energy added: Hartree–Fock in quadruple zeta, MP2's correlation extrapolated from triple and quadruple zeta (both by PySCF), and Psi4's DLPNO-CCSD(T) less its local MP2 in triple zeta, with its normal cut-offs, but for a tight one on pairs and looser ones on triples. The bases are jun-cc-pV(n+d)Z for H, B to F and Al to Cl, cc-pwCVnZ for the d block, and aug-cc-pwCVnZ less its highest diffuse shell for the heavier p block, with core potentials from Cu on. The d block's outer cores and the heavier p block's d shells are correlated, and other cores are frozen. On 14 small reactions of ours, the local approximation was 0.014 eV (0.6% of their mean size) from canonical CCSD(T) on average, and at most 0.04 eV (3%), and bound every complex a little too weakly.", "charges_and_bond_orders": "Charges, Wiberg's bond orders (both in intrinsic atomic orbitals) and frontier levels are ωB97M-V's in SMD. Atoms are numbered by their lines in that point's own structure, and angles are in degrees.", "free_energies": "A free energy adds to each method's energy the zero-point and thermal terms of a rigid rotor and harmonic oscillator, with Grimme's free-rotor entropy for soft modes, at 1 mol/L. Each state is the lowest arrangement that was found for it, with no symmetry number or entropy of conformers, so values are for one bond. Changes of conformer and of hydrogen bonds, the moves of protons away from an intermediate's centre or within the reactants' and products' complexes, and a metal's uptake of water are all taken to be fast.", "barriers_and_rates": "The barrier is the largest rise in free energy along the path, from the separate reactants, their complex, or any intermediate that is reached before that rise's top. B3LYP-D4, with estimated thermal terms, judges which minima off the path are so reached. But where such a minimum seemed deep enough to raise the barrier, and its way in lay within about 30 kJ/mol of that top, ωB97M-V at 25 °C settles it for all methods. Every method's barrier is along the path that is lowest by ωB97M-V, which needn't be its own lowest. Rates are Eyring's, with no tunnelling or recrossing. The continuum is that of pure water at 25 °C at every temperature, which is a rough stand-in for a hot or concentrated bath, and its own entropy is counted in the energy. Bringing molecules together costs a gas's entropy here, so a barrier from the separate reactants probably grows too fast with temperature, by roughly 15 kJ/mol in 100 K, and these rates give no reliable activation energy."}, "known_errors": "These calculations missed their check against measurements, in every method. On 31 measured rates of molecules in water, ωB97M-V's barriers are 13 kJ/mol (17%) off on average, which is over a hundredfold in rate. It orders 49 of 53 clearly different pairs of molecules' rates rightly, but its differences are about as far off as the measured ones are large. Against 19 etch rates of Si, Ge and their compounds, each taken as one site's barrier, it's 27 kJ/mol (30%) off, and orders only 16 of 21 clear pairs rightly, so it doesn't predict selectivities. Its 22 activation energies are 30 kJ/mol (51%) too low on average. No molecule tested an oxidation, fluoride's attack on Si, or any bond of Si or Ge but Si–O, and nothing tested HfO₂, ZrO₂, a low-k film or any III–V compound but AlN. Water's own path also runs in such a bath, so a barrier above water's doesn't mean that this etchant slows the step. In our own tests, three new searches in place of the one, with an earlier and less thorough way of following them up, moved 102 barriers by 4 kJ/mol (6%) on average, 13 of them by over 10, and by at most 26. Converging and vibrating the structures again in a triple-zeta basis on every atom moved 21 smaller cases' barriers by 1.2 kJ/mol (1.4%) on average, and by at most 4. The forces leave out the grid's response. Adding it, on a finer grid, moved 34 structures' free energies by 0.3 kJ/mol on average (0.4% of a typical barrier), and by at most 3.", "separate_reactants": {"about": "The zero of every level is the cluster alone at 1 mol/L, and the etchant together with its waters at 1 mol/L, each in the continuum.", "cluster": {"centre": "Si2", "centre's_charge": 2.03, "centre's_neighbours": [{"atoms": "Si2–F4", "group": "F, which leaves", "length_ang": 1.611, "bond_order": 0.62, "charge": -0.59, "hydrogen_bonds_accepted": 0}, {"atoms": "Si2–O1", "group": "OH", "length_ang": 1.622, "bond_order": 0.77, "charge": -0.91, "hydrogen_bonds_accepted": 0, "angle_from_the_leaving_atom": 108}, {"atoms": "Si2–O3", "group": "OH", "length_ang": 1.62, "bond_order": 0.77, "charge": -0.91, "hydrogen_bonds_accepted": 0, "angle_from_the_leaving_atom": 110}, {"atoms": "Si2–O5", "group": "O(Si)", "length_ang": 1.601, "bond_order": 0.75, "charge": -1.02, "hydrogen_bonds_accepted": 0, "angle_from_the_leaving_atom": 107}], "highest_filled_eV": -11.373, "lowest_empty_eV": 0.613, "imaginary_modes_counted_as_real_per_cm": ["38i"]}, "etchant_with_its_waters": {"molecules": "HF + 4 H₂O", "highest_filled_eV": -11.544, "imaginary_modes_counted_as_real_per_cm": ["13i"]}}, "mechanism": "associative: the centre takes a new group, and the bond breaks afterwards", "lowest_path_found": [{"point": "the reactants' complex", "molecules": "Si₂H₅O₃F + HF + 4 H₂O", "free_energy_at_25_C_kJ_per_mol": {"ωB97M-V": 17.6, "PBE0-D3(BJ)": 11.2, "r²SCAN-D4": 7.3, "LC-ωPBE-D3(BJ)": 18.3, "CCSD(T)": 23.5, "ωB97M-V in C-PCM": 23.5}, "energy_without_thermal_terms_by_ωB97M-V_kJ_per_mol": -44.4, "centre": "Si2", "centre's_charge": 2.0, "centre's_neighbours": [{"atoms": "Si2–F6", "group": "F, which leaves", "length_ang": 1.608, "bond_order": 0.62, "charge": -0.58, "hydrogen_bonds_accepted": 0}, {"atoms": "Si2–O1", "group": "OH", "length_ang": 1.621, "bond_order": 0.78, "charge": -0.92, "hydrogen_bonds_accepted": 1, "angle_from_the_leaving_atom": 104}, {"atoms": "Si2–O3", "group": "OH", "length_ang": 1.625, "bond_order": 0.77, "charge": -0.91, "hydrogen_bonds_accepted": 1, "angle_from_the_leaving_atom": 109}, {"atoms": "Si2–O4", "group": "O(Si)", "length_ang": 1.604, "bond_order": 0.75, "charge": -1.02, "hydrogen_bonds_accepted": 0, "angle_from_the_leaving_atom": 107}]}, {"point": "saddle 1", "what": "Between the two ends of its descents, Si2–O7 forms and H18 moves from O7 to O11.", "unstable_mode_per_cm": "573i", "that_mode_mostly_changes": ["O11–H18", "O7–H18"], "free_energy_at_25_C_kJ_per_mol": {"ωB97M-V": 63.8, "PBE0-D3(BJ)": 64.9, "r²SCAN-D4": 55.9, "LC-ωPBE-D3(BJ)": 65.9, "CCSD(T)": 71.4, "ωB97M-V in C-PCM": 73.8}, "energy_without_thermal_terms_by_ωB97M-V_kJ_per_mol": -3.0, "centre": "Si2", "centre's_charge": 1.92, "centre's_neighbours": [{"atoms": "Si2–F6", "group": "F, which leaves", "length_ang": 1.697, "bond_order": 0.51, "charge": -0.63, "hydrogen_bonds_accepted": 0}, {"atoms": "Si2–O1", "group": "OH", "length_ang": 1.677, "bond_order": 0.69, "charge": -0.89, "hydrogen_bonds_accepted": 1, "angle_from_the_leaving_atom": 93}, {"atoms": "Si2–O3", "group": "OH", "length_ang": 1.646, "bond_order": 0.75, "charge": -0.92, "hydrogen_bonds_accepted": 0, "angle_from_the_leaving_atom": 92}, {"atoms": "Si2–O4", "group": "O(Si)", "length_ang": 1.655, "bond_order": 0.68, "charge": -1.03, "hydrogen_bonds_accepted": 0, "angle_from_the_leaving_atom": 94}, {"atoms": "Si2–O7", "group": "OH₂", "length_ang": 1.934, "bond_order": 0.38, "charge": -0.72, "hydrogen_bonds_accepted": 1, "angle_from_the_leaving_atom": 179}], "other_changing_bonds": [{"atoms": "O7–H18", "length_ang": 1.196, "bond_order": 0.43}, {"atoms": "O11–H18", "length_ang": 1.224, "bond_order": 0.4}]}, {"point": "intermediate 1", "what": "an adduct", "molecules": "Si₂H₆O₄F⁻ + H₃O⁺ + HF + 2 H₂O", "free_energy_at_25_C_kJ_per_mol": {"ωB97M-V": 54.1, "PBE0-D3(BJ)": 52.1, "r²SCAN-D4": 41.8, "LC-ωPBE-D3(BJ)": 53.4, "CCSD(T)": 65.6, "ωB97M-V in C-PCM": 60.6}, "energy_without_thermal_terms_by_ωB97M-V_kJ_per_mol": -20.3, "centre": "Si2", "centre's_charge": 1.92, "centre's_neighbours": [{"atoms": "Si2–F6", "group": "F, which leaves", "length_ang": 1.728, "bond_order": 0.49, "charge": -0.64, "hydrogen_bonds_accepted": 0}, {"atoms": "Si2–O1", "group": "OH", "length_ang": 1.692, "bond_order": 0.65, "charge": -0.86, "hydrogen_bonds_accepted": 1, "angle_from_the_leaving_atom": 90}, {"atoms": "Si2–O3", "group": "OH", "length_ang": 1.683, "bond_order": 0.68, "charge": -0.88, "hydrogen_bonds_accepted": 1, "angle_from_the_leaving_atom": 91}, {"atoms": "Si2–O4", "group": "O(Si)", "length_ang": 1.66, "bond_order": 0.69, "charge": -1.02, "hydrogen_bonds_accepted": 0, "angle_from_the_leaving_atom": 92}, {"atoms": "Si2–O11", "group": "OH", "length_ang": 1.785, "bond_order": 0.5, "charge": -0.81, "hydrogen_bonds_accepted": 1, "angle_from_the_leaving_atom": 176}]}, {"point": "saddle 2", "what": "Between the two ends of its descents, Si2–F6 breaks and H17 moves from F8 to F6.", "unstable_mode_per_cm": "143i", "that_mode_mostly_changes": ["Si2–F6"], "free_energy_at_25_C_kJ_per_mol": {"ωB97M-V": 75.3, "PBE0-D3(BJ)": 75.8, "r²SCAN-D4": 67.0, "LC-ωPBE-D3(BJ)": 76.5, "CCSD(T)": 89.1, "ωB97M-V in C-PCM": 87.3}, "energy_without_thermal_terms_by_ωB97M-V_kJ_per_mol": 2.1, "centre": "Si2", "centre's_charge": 1.91, "centre's_neighbours": [{"atoms": "Si2–F6", "group": "F, which leaves", "length_ang": 2.169, "bond_order": 0.23, "charge": -0.62, "hydrogen_bonds_accepted": 1}, {"atoms": "Si2–O1", "group": "OH", "length_ang": 1.646, "bond_order": 0.75, "charge": -0.91, "hydrogen_bonds_accepted": 0, "angle_from_the_leaving_atom": 83}, {"atoms": "Si2–O3", "group": "OH", "length_ang": 1.673, "bond_order": 0.67, "charge": -0.86, "hydrogen_bonds_accepted": 1, "angle_from_the_leaving_atom": 81}, {"atoms": "Si2–O4", "group": "O(Si)", "length_ang": 1.677, "bond_order": 0.62, "charge": -1.02, "hydrogen_bonds_accepted": 1, "angle_from_the_leaving_atom": 178}, {"atoms": "Si2–O9", "group": "OH", "length_ang": 1.644, "bond_order": 0.75, "charge": -0.9, "hydrogen_bonds_accepted": 0, "angle_from_the_leaving_atom": 82}], "other_changing_bonds": [{"atoms": "F6–H17", "length_ang": 1.306, "bond_order": 0.28}, {"atoms": "F8–H17", "length_ang": 1.029, "bond_order": 0.53}]}, {"point": "the products' complex", "molecules": "Si₂H₆O₄ + HF₂⁻ + H₃O⁺ + 2 H₂O", "free_energy_at_25_C_kJ_per_mol": {"ωB97M-V": 42.7, "PBE0-D3(BJ)": 33.4, "r²SCAN-D4": 29.3, "LC-ωPBE-D3(BJ)": 40.3, "CCSD(T)": 53.8, "ωB97M-V in C-PCM": 50.5}, "energy_without_thermal_terms_by_ωB97M-V_kJ_per_mol": -21.9, "centre": "Si2", "centre's_charge": 1.95, "centre's_neighbours": [{"atoms": "Si2–F6", "group": "F, which leaves", "length_ang": 3.651, "bond_order": 0, "charge": -0.59, "hydrogen_bonds_accepted": 3}, {"atoms": "Si2–O1", "group": "OH", "length_ang": 1.628, "bond_order": 0.77, "charge": -0.93, "hydrogen_bonds_accepted": 0}, {"atoms": "Si2–O3", "group": "OH", "length_ang": 1.623, "bond_order": 0.78, "charge": -0.94, "hydrogen_bonds_accepted": 0}, {"atoms": "Si2–O4", "group": "O(Si)", "length_ang": 1.615, "bond_order": 0.74, "charge": -1.02, "hydrogen_bonds_accepted": 0}, {"atoms": "Si2–O9", "group": "OH", "length_ang": 1.661, "bond_order": 0.68, "charge": -0.87, "hydrogen_bonds_accepted": 1}], "imaginary_modes_counted_as_real_per_cm": ["18i"]}], "barrier": {"at_25_C_kJ_per_mol": {"ωB97M-V": 75.3, "PBE0-D3(BJ)": 75.8, "r²SCAN-D4": 67.0, "LC-ωPBE-D3(BJ)": 76.5, "CCSD(T)": 89.1, "ωB97M-V in C-PCM": 87.3}, "range_over_the_methods_kJ_per_mol": 22.1, "that_range_as_percent_of_ωB97M-V's_barrier": 29, "by_ωB97M-V_it_runs": "from the separate reactants to saddle 2", "its_parts_by_ωB97M-V_kJ_per_mol": {"energy_in_a_vacuum": 4.0, "the_continuum": -1.9, "zero_point_energy": 13.0, "thermal_enthalpy": -5.3, "minus_T_times_entropy": 65.4}, "the_same_rise_by_the_structures'_B3LYP-D4_kJ_per_mol": 74.4}, "rates": [{"celsius": 25, "barrier_by_ωB97M-V_kJ_per_mol": 75.3, "log10_of_the_rate_per_second_with_1_mol_per_L_of_etchant": {"ωB97M-V": -0.4, "PBE0-D3(BJ)": -0.5, "r²SCAN-D4": 1.1, "LC-ωPBE-D3(BJ)": -0.6, "CCSD(T)": -2.8, "ωB97M-V in C-PCM": -2.5}, "log10_of_the_dilute_rate_constant_from_the_separate_reactants_by_ωB97M-V_L_per_mol_s": -0.4}, {"celsius": 80, "barrier_by_ωB97M-V_kJ_per_mol": 87.4, "log10_of_the_rate_per_second_with_1_mol_per_L_of_etchant": {"ωB97M-V": -0.1, "PBE0-D3(BJ)": -0.1, "r²SCAN-D4": 1.2, "LC-ωPBE-D3(BJ)": -0.2, "CCSD(T)": -2.1, "ωB97M-V in C-PCM": -1.8}}], "another_path": {"mechanism": "associative: the centre takes a new group, and the bond breaks afterwards", "points": ["the reactants' complex", {"point": "saddle 3", "what": "Between the two ends of its descents, Si2–O7 forms.", "unstable_mode_per_cm": "83i", "that_mode_mostly_changes": ["Si2–O7"], "free_energy_at_25_C_kJ_per_mol": {"ωB97M-V": 50.3, "PBE0-D3(BJ)": 55.5, "r²SCAN-D4": 48.4, "LC-ωPBE-D3(BJ)": 56.2, "CCSD(T)": 57.5, "ωB97M-V in C-PCM": 54.9}, "energy_without_thermal_terms_by_ωB97M-V_kJ_per_mol": -19.0, "centre": "Si2", "centre's_charge": 1.98, "centre's_neighbours": [{"atoms": "Si2–F6", "group": "F, which leaves", "length_ang": 1.637, "bond_order": 0.59, "charge": -0.61, "hydrogen_bonds_accepted": 0}, {"atoms": "Si2–O1", "group": "OH", "length_ang": 1.646, "bond_order": 0.72, "charge": -0.88, "hydrogen_bonds_accepted": 1, "angle_from_the_leaving_atom": 101}, {"atoms": "Si2–O3", "group": "OH", "length_ang": 1.645, "bond_order": 0.73, "charge": -0.88, "hydrogen_bonds_accepted": 1, "angle_from_the_leaving_atom": 101}, {"atoms": "Si2–O4", "group": "O(Si)", "length_ang": 1.615, "bond_order": 0.75, "charge": -1.01, "hydrogen_bonds_accepted": 0, "angle_from_the_leaving_atom": 100}, {"atoms": "Si2–O7", "group": "OH₂", "length_ang": 2.406, "bond_order": 0.16, "charge": -0.74, "hydrogen_bonds_accepted": 0, "angle_from_the_leaving_atom": 178}]}, {"point": "intermediate 2", "what": "an adduct", "molecules": "Si₂H₇O₄F + HF + 3 H₂O", "free_energy_at_25_C_kJ_per_mol": {"ωB97M-V": 40.4, "PBE0-D3(BJ)": 43.2, "r²SCAN-D4": 36.5, "LC-ωPBE-D3(BJ)": 43.3, "CCSD(T)": 46.2, "ωB97M-V in C-PCM": 45.1}, "energy_without_thermal_terms_by_ωB97M-V_kJ_per_mol": -34.1, "centre": "Si2", "centre's_charge": 1.93, "centre's_neighbours": [{"atoms": "Si2–F6", "group": "F, which leaves", "length_ang": 1.713, "bond_order": 0.5, "charge": -0.64, "hydrogen_bonds_accepted": 0}, {"atoms": "Si2–O1", "group": "OH", "length_ang": 1.68, "bond_order": 0.67, "charge": -0.87, "hydrogen_bonds_accepted": 1, "angle_from_the_leaving_atom": 92}, {"atoms": "Si2–O3", "group": "OH", "length_ang": 1.661, "bond_order": 0.73, "charge": -0.92, "hydrogen_bonds_accepted": 0, "angle_from_the_leaving_atom": 93}, {"atoms": "Si2–O4", "group": "O(Si)", "length_ang": 1.653, "bond_order": 0.68, "charge": -1.03, "hydrogen_bonds_accepted": 0, "angle_from_the_leaving_atom": 93}, {"atoms": "Si2–O7", "group": "OH₂", "length_ang": 1.858, "bond_order": 0.42, "charge": -0.72, "hydrogen_bonds_accepted": 0, "angle_from_the_leaving_atom": 179}]}, {"point": "saddle 4", "what": "Between the two ends of its descents, Si2–F6 breaks, H22 moves from O10 to O7 and H25 moves from O11 to O10.", "unstable_mode_per_cm": "155i", "that_mode_mostly_changes": ["Si2–F6"], "free_energy_at_25_C_kJ_per_mol": {"ωB97M-V": 80.8, "PBE0-D3(BJ)": 80.5, "r²SCAN-D4": 73.7, "LC-ωPBE-D3(BJ)": 78.9, "CCSD(T)": 96.2, "ωB97M-V in C-PCM": 92.0}, "energy_without_thermal_terms_by_ωB97M-V_kJ_per_mol": 16.1, "centre": "Si2", "centre's_charge": 1.92, "centre's_neighbours": [{"atoms": "Si2–F6", "group": "F, which leaves", "length_ang": 2.225, "bond_order": 0.2, "charge": -0.64, "hydrogen_bonds_accepted": 1}, {"atoms": "Si2–O1", "group": "OH", "length_ang": 1.642, "bond_order": 0.76, "charge": -0.9, "hydrogen_bonds_accepted": 0, "angle_from_the_leaving_atom": 82}, {"atoms": "Si2–O3", "group": "OH", "length_ang": 1.657, "bond_order": 0.71, "charge": -0.89, "hydrogen_bonds_accepted": 1, "angle_from_the_leaving_atom": 79}, {"atoms": "Si2–O4", "group": "O(Si)", "length_ang": 1.629, "bond_order": 0.71, "charge": -1.02, "hydrogen_bonds_accepted": 0, "angle_from_the_leaving_atom": 83}, {"atoms": "Si2–O11", "group": "OH", "length_ang": 1.689, "bond_order": 0.62, "charge": -0.86, "hydrogen_bonds_accepted": 1, "angle_from_the_leaving_atom": 178}], "other_changing_bonds": [{"atoms": "O7–H22", "length_ang": 1.383, "bond_order": 0.28}, {"atoms": "O10–H22", "length_ang": 1.084, "bond_order": 0.56}, {"atoms": "O10–H25", "length_ang": 1.036, "bond_order": 0.63}, {"atoms": "O11–H25", "length_ang": 1.495, "bond_order": 0.19}]}, "the products' complex"], "barrier_at_25_C_kJ_per_mol": {"ωB97M-V": 80.8, "PBE0-D3(BJ)": 80.5, "r²SCAN-D4": 73.7, "LC-ωPBE-D3(BJ)": 78.9, "CCSD(T)": 96.2, "ωB97M-V in C-PCM": 92.0}}, "net_reaction": {"about": "That bond's reaction with the neutral reagent, between separate molecules in the continuum with no explicit water, each at 1 mol/L but for water, which is pure. Against eight measured equilibria, ωB97M-V's net reactions are 28 kJ/mol (109%) too favourable for the four in which HF replaces a borate's OH, and 6 (47%) off on average for the rest. Against the NBS tables (Wagman et al., J. Phys. Chem. Ref. Data 11, Suppl. 2, 1982), ωB97M-V in SMD hydrates a lone HF 14 kJ/mol (43%) too weakly, and a water 4 kJ/mol (16%) too strongly, which by itself makes the side with HF too high.", "smiles": "O + O[Si](O)(F)O[SiH3] >> F + O[Si](O)(O)O[SiH3]", "free_energy_at_25_C_kJ_per_mol": {"ωB97M-V": 33.0, "PBE0-D3(BJ)": 31.6, "r²SCAN-D4": 34.9, "LC-ωPBE-D3(BJ)": 31.8, "CCSD(T)": 34.0, "ωB97M-V in C-PCM": 30.7}, "energy_without_thermal_terms_by_ωB97M-V_kJ_per_mol": 41.0}, "other_saddles_or_held_points": {"about": "These are the structures' own B3LYP-D4 energies, with no thermal terms, above the reactants' complex. None is on the paths above.", "list": [{"between": ["intermediate 2", "intermediate 1"], "is_a_saddle": true, "energy_kJ_per_mol": 42.8, "changing_bonds_ang": ["O–H 1.26", "F–H 1.42", "F–H 1.33", "O–H 1.17", "O–H 1.04", "O–H 1.07"]}]}, "starts_in_the_search": 8933, "series": ["Si–F, with OH or OSiH₃ on the centre, in which what changes is the number of OSiH₃ groups on the centre", "Si(OSiH₃)(OH)₂–F with each etchant"], "structures_ang": {"the separate cluster": ["O -0.941 -0.602 2.108", "Si -0.196 0.343 1.020", "O 1.367 0.497 1.417", "F -0.907 1.789 1.046", "O -0.298 -0.211 -0.478", "Si 0.208 -0.415 -2.037", "H -1.900 -0.738 2.070", "H 1.624 0.772 2.311", "H -0.472 0.583 -2.893", "H -0.159 -1.785 -2.459", "H 1.676 -0.231 -2.105"], "the reactants' complex": ["O 0.431 -1.740 0.526", "Si -0.857 -0.871 0.990", "O -0.619 0.735 0.919", "O -2.202 -1.236 0.195", "Si -3.519 -0.956 -0.757", "F -1.081 -1.306 2.522", "O 1.974 1.418 1.028", "F 1.412 -1.212 -1.797", "O 1.671 1.119 -1.635", "O -0.825 2.062 -1.568", "O 2.836 -1.012 1.847", "H 0.803 -1.597 -0.392", "H 0.310 1.074 1.048", "H -4.599 -0.364 0.065", "H -3.148 -0.027 -1.850", "H -3.958 -2.253 -1.318", "H 1.550 -0.079 -1.739", "H 2.410 0.618 1.425", "H 2.030 -1.434 1.482", "H 0.752 1.506 -1.735", "H 1.905 1.293 -0.683", "H -0.969 1.648 -0.690", "H -1.448 1.613 -2.162", "H 2.808 -1.193 2.799", "H 2.336 2.195 1.480"], "saddle 1": ["O -0.541 -1.845 0.432", "Si -0.983 -0.229 0.507", "O -1.118 0.660 -0.872", "O -1.037 0.493 1.995", "Si -2.204 0.785 3.121", "F -2.642 -0.588 0.505", "O 0.911 0.160 0.538", "F 1.406 2.621 0.729", "O 0.914 -2.710 -1.774", "O 0.896 1.599 -2.616", "O 2.199 -0.427 -1.423", "H -1.299 -2.447 0.486", "H -0.338 1.017 -1.341", "H -2.800 -0.481 3.614", "H -1.550 1.485 4.252", "H -3.276 1.649 2.569", "H 1.208 1.665 0.664", "H 1.577 -0.158 -0.403", "H 1.843 0.252 -2.052", "H 0.381 -2.517 -0.966", "H 1.423 -3.508 -1.564", "H 1.816 -1.312 -1.696", "H 0.574 1.591 -3.532", "H 1.303 2.472 -2.496", "H 1.337 -0.225 1.323"], "intermediate 1": ["O 1.197 0.697 0.112", "Si -0.304 0.669 0.891", "O -1.696 1.118 0.060", "O -0.432 0.124 2.454", "Si -0.389 0.839 3.939", "F -0.061 2.295 1.426", "O 1.110 0.116 -2.424", "F 1.158 -2.653 0.105", "O -1.418 0.508 -2.625", "O 1.694 -2.365 -2.488", "O -0.492 -0.976 0.224", "H 1.701 1.511 0.264", "H -1.958 2.040 0.199", "H 0.922 1.485 4.191", "H -0.595 -0.236 4.939", "H -1.468 1.846 4.087", "H 1.227 0.344 -1.440", "H 0.108 0.260 -2.606", "H 1.074 -2.901 -3.008", "H -1.629 0.763 -1.693", "H -1.657 1.277 -3.166", "H 1.322 -0.893 -2.514", "H 1.521 -2.602 -1.543", "H -1.341 -1.395 0.425", "H 0.405 -1.869 0.192"], "saddle 2": ["O -0.612 1.532 -0.167", "Si 0.582 0.833 0.724", "O 1.322 -0.526 0.087", "O -0.419 0.031 1.803", "Si -0.358 -0.301 3.418", "F 1.870 1.816 -0.719", "O -2.265 -1.543 0.354", "F 1.595 1.284 -2.976", "O 1.458 1.728 1.789", "O -0.418 -0.522 -3.362", "O -0.349 -2.003 -1.293", "H -0.313 2.084 -0.903", "H 2.074 -0.335 -0.495", "H 0.957 -0.881 3.788", "H -1.430 -1.284 3.701", "H -0.593 0.926 4.217", "H 1.729 1.529 -1.986", "H -2.994 -1.013 -0.003", "H -0.434 -1.421 -2.148", "H -1.751 -0.929 0.927", "H 2.143 2.286 1.392", "H 0.286 0.155 -3.238", "H -1.246 -0.022 -3.432", "H 0.369 -1.544 -0.749", "H -1.200 -1.878 -0.730"], "the products' complex": ["O 1.858 0.316 -0.179", "Si 0.867 -0.915 -0.573", "O -0.055 -1.419 0.664", "O 1.771 -2.133 -1.128", "Si 3.154 -3.027 -1.041", "F 0.641 2.368 1.010", "O -2.140 1.206 -1.218", "F -0.823 3.249 -0.511", "O -0.195 -0.476 -1.772", "O -3.163 0.408 0.945", "O -0.839 0.564 2.333", "H 1.467 1.115 0.253", "H -0.342 -0.757 1.344", "H 4.324 -2.164 -1.328", "H 3.287 -3.614 0.314", "H 3.058 -4.103 -2.052", "H -1.643 2.057 -0.977", "H -2.604 0.873 -0.339", "H -0.098 2.843 0.234", "H 0.164 -0.262 -2.649", "H -1.434 0.528 -1.462", "H -3.856 1.006 1.266", "H -2.407 0.499 1.580", "H -0.294 1.315 1.997", "H -0.698 0.522 3.290"], "saddle 3": ["O -1.129 -1.273 0.111", "Si -0.407 -0.845 1.528", "O -0.669 0.700 2.028", "O 1.043 -1.491 1.826", "Si 2.678 -1.327 1.651", "F -1.326 -1.676 2.597", "O 0.912 0.434 -0.026", "F -0.778 0.784 -3.545", "O -1.744 2.630 0.279", "O -2.108 0.694 -1.568", "O 1.305 -0.640 -2.493", "H -1.821 -1.951 0.187", "H -1.172 0.793 2.854", "H 3.121 0.012 2.101", "H 3.077 -1.558 0.245", "H 3.293 -2.364 2.511", "H 1.049 0.009 -0.912", "H 0.526 1.301 -0.219", "H -1.366 0.769 -2.673", "H -1.068 3.299 0.091", "H -1.341 2.041 0.954", "H -1.983 1.489 -0.982", "H -1.767 -0.055 -1.023", "H 0.586 -0.192 -2.988", "H 1.088 -1.583 -2.534"], "intermediate 2": ["O -0.580 0.453 1.268", "Si 1.067 0.179 1.077", "O 2.122 1.458 0.991", "O 1.551 -1.366 0.744", "Si 1.991 -2.685 1.627", "F 1.288 -0.007 2.765", "O 0.842 0.410 -0.753", "F -2.791 2.087 -1.710", "O -0.108 2.715 -1.547", "O -2.548 0.025 -0.461", "O -0.656 -1.421 -1.907", "H -0.880 0.422 2.189", "H 2.487 1.722 1.848", "H 3.228 -2.421 2.401", "H 2.246 -3.785 0.667", "H 0.908 -3.090 2.555", "H 0.323 -0.306 -1.235", "H 0.496 1.304 -1.070", "H -2.734 1.223 -1.179", "H 0.241 2.998 -2.406", "H -1.071 2.589 -1.686", "H -3.346 -0.275 0.002", "H -1.846 0.179 0.237", "H -1.501 -1.075 -1.546", "H -0.731 -1.330 -2.870"], "saddle 4": ["O -1.600 -0.259 -2.543", "Si -0.971 -0.121 -1.033", "O -1.832 0.727 0.100", "O 0.647 -0.147 -0.839", "Si 1.896 0.919 -0.681", "F -0.590 1.965 -1.709", "O 1.186 -1.238 2.628", "F 0.043 2.967 -3.742", "O -0.640 0.698 2.628", "O 0.408 -2.904 0.984", "O -1.260 -1.689 -0.478", "H -0.221 2.530 -2.872", "H -1.864 1.677 -0.100", "H 1.566 2.002 0.273", "H 2.292 1.486 -1.990", "H 3.034 0.136 -0.139", "H 0.542 -0.469 2.621", "H 2.048 -0.874 2.369", "H -1.595 0.558 -3.063", "H -1.094 0.723 1.754", "H -0.253 1.581 2.732", "H 0.759 -2.180 1.710", "H -0.028 -3.632 1.461", "H -2.173 -2.011 -0.458", "H -0.301 -2.442 0.387"]}, "run_times": ["search by a learned potential (OrbMol-v2) plus a model of solvation (25 atoms): 827 s on 32 vCPUs (AMD EPYC).", "convergence of saddles, with the descents to their ends, by B3LYP-D4 in C-PCM water, in PySCF, 5 runs (25 atoms): 508 to 636 s each on 8 vCPUs (AMD EPYC, Intel Xeon).", "relaxation of the lowest candidates by B3LYP-D4 in C-PCM water, in PySCF, 4 runs (25 atoms): 376 to 568 s each on 8 vCPUs (AMD EPYC, Intel Xeon).", "vibrations by B3LYP-D4 in C-PCM water, in PySCF, 8 runs (25 atoms): 629 to 777 s each on 16 vCPUs (AMD EPYC).", "search by a learned potential (OrbMol-v2) plus a model of solvation, 3 runs (11 to 14 atoms): 74 to 386 s each on 16 vCPUs (AMD EPYC).", "relaxation of the lowest candidates by B3LYP-D4 in C-PCM water, in PySCF, 5 runs (2 to 14 atoms): 12 to 236 s each on 4 vCPUs (AMD EPYC).", "vibrations by B3LYP-D4 in C-PCM water, in PySCF, 5 runs (2 to 14 atoms): 7 to 245 s each on 4 vCPUs (AMD EPYC).", "search by a learned potential (OrbMol-v2) plus a model of solvation, 2 runs (2 to 3 atoms): 10 to 11 s each on 4 vCPUs (AMD EPYC).", "def2-TZVPD single points in PySCF, in four functionals in SMD water, and in ωB97M-V also in C-PCM and a vacuum, 13 runs (2 to 25 atoms): 11 to 803 s each on 4 vCPUs (AMD EPYC)."]}